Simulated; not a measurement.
{"fragment": "CHOH", "formula": "CH2O", "face": "RuAl(110)", "about": "Part of a network of reactions for the thermal atomic layer deposition of RuAl on itself. The slab was cut from the crystal at rev-vdW-DF2's lattice (a = 2.993 Å), and is 6.3 Å thick, with its lowest 50% of atoms held and Al and Ru outermost. In rev-vdW-DF2 its surface energy is 42% above that of the lowest face that was tried, (100), at chemical potentials midway between those of the film's equilibria with its two neighbouring solids. In rev-vdW-DF2's tests of this slab with Cl, CO and an adatom, a finer k-mesh than the energies' moved an energy of adsorption by up to 0.007 eV (0.4%), a wider cell (where the site was the same) by 0.01 eV (0.6%), and more held layers by 0.05 eV (2.7%), where the percentages are of those energies' mean size. The clean slab has no moment in rev-vdW-DF2, but r²SCAN+rVV10 has a magnetic state that is 1 meV an atom lower, which isn't used.", "method": "Plane-wave PAW DFT. rev-vdW-DF2 made the structures and vibrations, from starts that learned potentials proposed, and r²SCAN+rVV10, optB88-vdW and RPBE are single points on those structures. optB88-vdW is close kin to rev-vdW-DF2, so their agreement shows little, and RPBE has no dispersion, so it binds large fragments too weakly. A star marks what is adsorbed. Each fragment is alone in its cell on a clean face, where a film that grows is crowded and rough. Energies are electronic, with no zero-point energy unless they say so. The slab is Al32Ru32, with its lowest 32 atoms held, in a cell of 1.01 nm² by 22.5 Å, with a dipole correction. Its k-mesh is 2×2 shifted for structures and 3×3 for energies, which are extrapolated from a Gaussian smearing of 0.2 eV. Each energy had a search for lower electronic states. rev-vdW-DF2's also tested for a magnet, and the other methods have spin only where it found one. Free molecules and solids were relaxed in rev-vdW-DF2 too, in cells and meshes of their own, and each method has one cutoff for them and the slab. Atoms count as bonded within 1.22 times the sum of their covalent radii plus 0.1 Å, and hollows of different stacking aren't told apart. Wavenumbers are with the slab held still, so by the reduced mass the stretch of a bond to one of its atoms is too low, by up to about half where that atom is much the lighter.", "search": "The learned potential PET-MAD relaxed 40 starts, which were made by docking it at random sites. It then tried 16 changes to the lowest. Another learned potential relaxed 96 more starts. DFT relaxed 5 of the proposed structures.", "known_errors": ["Against 9 binding energies of H, O and small molecules on Ru, Rh and Ir, derived from measurements, the mean absolute error was 0.33 eV (29% of the mean size) in rev-vdW-DF2, 0.49 (43%) in r²SCAN+rVV10, 0.33 (29%) in optB88-vdW and 0.29 (25%) in RPBE. In rev-vdW-DF2, all of them were too strong. RPBE's error is mostly that of NH₃ and two alkanes, which it binds too weakly or not at all. In rev-vdW-DF2, 7 differences between them of over 0.2 eV (0.61 on average) were 25% off, and 100% had the right sign. So rev-vdW-DF2 missed our pass mark (0.2 eV and 25%, with differences under 50% off and 85% right in sign). Trends between faces are barely tested. No measured case had a halogen, a precursor or a large ligand, or was on Mo or a compound.", "A random 75 early fragments were searched again, about three times as hard and from another seed. In rev-vdW-DF2 that found a state over 0.1 eV lower (3% of a mean formation energy) in 6 of them, by at most 0.8 eV. The larger ones among them had had about 50 to 65 starts on PET-MAD, where later ones have 112."], "first_starts_that_became_something_else_on_PET-MAD": {"COH* + H*": 8}, "formation_energy_eV": {"reaction": "CH4(g) + H2O(g) → CHOH* + 2 H2(g)", "rev-vdW-DF2": 0.96, "r²SCAN+rVV10": 0.97, "optB88-vdW": 0.98, "RPBE": 1.73, "range": "0.77 eV, 66% of their mean size (0.02 eV without RPBE)", "signs": "agree"}, "in_rev-vdW-DF2": {"bonded": "C to 1 Al and 2 Ru; O to 1 Al", "bonds_to_the_slab_Å": {"C1–Ru(s)": [2.02, 2.03], "C1–Al(s)": [2.43], "O3–Al(s)": [1.98]}, "own_bonds_Å": {"C1–H2": 1.1, "C1–O3": 1.55, "O3–H4": 0.98}, "bader_charge_e": -0.7, "bader_charges_e": {"C1": -0.17, "H2": 0.05, "O3": -1.13, "H4": 0.55}, "work_function_eV": {"clean": 4.91, "with_it": 4.56}, "d_band_centre_of_the_bonded_atoms_when_clean_eV": -0.83, "largest_move_of_a_slab_atom_Å": 0.13, "poses_and_their_eV_above_it_on_the_structures_mesh": [["C to 1 Al and 2 Ru; O to 1 Al", 0.0], ["C to 2 Ru", 0.27], ["C to 1 Ru", 0.38]], "structure_Å": "C1 0.00 0.00 1.43; H2 -0.51 0.38 2.33; O3 1.19 -0.84 1.97; H4 0.84 -1.61 2.46; Al(s) 1.65 -1.16 0.07; Ru(s) 0.66 1.34 0.06; Ru(s) -1.05 -1.07 0.06"}, "run_times": ["a search for a fragment's poses with the learned potential PET-MAD (68 atoms): 174 s on 16 vCPUs (Intel Xeon).", "relaxations with a learned potential, and not DFT (68 atoms): 5 s on one shared H100.", "rev-vdW-DF2 relaxation of a slab, 6 runs (64 to 68 atoms): 22 to 217 s each on 16 vCPUs (AMD EPYC, Intel Xeon).", "rev-vdW-DF2 single point on a slab, with a search for lower electronic states, 3 runs (64 to 68 atoms): 40 to 566 s each on 16 vCPUs (AMD EPYC, Intel Xeon).", "r²SCAN+rVV10 single point on a slab, with a search for lower electronic states, 2 runs (64 to 68 atoms): 60 to 163 s each on 16 vCPUs (AMD EPYC, Intel Xeon).", "optB88-vdW single point on a slab, with a search for lower electronic states, 2 runs (64 to 68 atoms): 61 to 83 s each on 16 vCPUs (Intel Xeon).", "RPBE single point on a slab, with a search for lower electronic states, 2 runs (64 to 68 atoms): 22 to 46 s each on 16 vCPUs (Intel Xeon).", "rev-vdW-DF2 force constants of an adsorbate by finite differences in the DFT code (68 atoms): 695 s on 16 vCPUs (Intel Xeon)."]}